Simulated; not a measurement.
{"material": "amorphous SiO₂/largely crystalline HfO₂ with an oxide layer of 75% Ge and 25% Po", "family": "dipole layers between amorphous silica and largely crystalline hafnia", "design": {"dopant": "Po", "codopant": "Ge", "share": 75}, "added_cations_1e14_per_cm2": {"Ge": 5.44, "Po": 1.81}, "method": "Learned potentials made this structure. NEP89 quenched the two films, and PET-MAD relaxed them, and then, with every mass set to 25 u, melted the middle of the stack at 5000 K, held it at 3200 K for 4.5 ps, cooled it to 1400 K in 9 ps and then to 100 K, and relaxed it. r²SCAN at 500 eV (PAW, Γ point, dipole correction) then relaxed it for up to 12 steps, towards 0.12 eV/Å. Atoms tagged 0 stayed where the potentials put them, and those tagged 2 moved as one body. The undoped stacks' and crystalline oxides' values were calculated beforehand in the DFT code, with the same PAW files. A threshold shift is the vacuum step of a blank, which is the same stack with a layer of HfO₂, less this stack's.", "check_against_measurements": "This method missed its check: for six elements, differences between mean shifts were 0.32 V off, where 0.25 was allowed and predicting no change gives 0.44. That supports a large change's direction, and not its size. The other quantities are unchecked. No measured shift was compared for Ge. No measured shift was compared for Po.", "limits": "There is no silicon channel, gate metal or fixed charge, and the layer was put at the interface by hand. The potentials have no explicit long-range electrostatics. PET-MAD's energies favour large dipoles more than r²SCAN's do, so it probably exaggerates differences between layers. The slab's free faces can set its gap. The melt's height is fixed by an assumed volume for each oxide, which the added thickness mostly repeats.", "note": "This is one small glass. Its step scatters from glass to glass by 0.6 to 1.2 V, depending on the layer, so only the mean of many is a prediction. A state's shares are as the DFT code divides it among the atoms, and another division would give other shares.", "zero_of_the_shifts": "The blank only adds HfO₂ to HfO₂, which should shift nothing, yet its vacuum step lies 0.26 ± 0.05 V from that of the stack with no layer, for an unknown cause. So the zero of these shifts is unsure by about that much, and those from the blank were mostly more negative than the measured ones.", "threshold_shift_of_all_cells_V": {"mean": -0.609, "standard_error": 0.074, "cells": 126, "mean_from_the_stack_with_no_layer": -0.348}, "r2SCAN": {"vacuum_step_hafnia_less_silica_eV": -0.746, "slab_gap_eV": 2.555, "highest_filled_state_shares": {"O": 0.95, "Si": 0.04, "Hf": 0.02, "Ge": 0.0, "Po": 0.0}, "lowest_empty_state_shares": {"O": 0.48, "Si": 0.03, "Hf": 0.0, "Ge": 0.03, "Po": 0.46}, "threshold_shift_V": -0.847, "largest_force_left_eV_per_angstrom": 0.079, "dopants": {"Ge": {"effective_coordination_number": 4.11, "oxygen_bond_angstrom": 1.767, "share_of_its_oxygens_on_Si": 0.25, "share_of_its_oxygens_on_Hf": 0.5}, "Po": {"effective_coordination_number": 4.56, "oxygen_bond_angstrom": 2.126, "share_of_its_oxygens_on_Si": 0.2, "share_of_its_oxygens_on_Hf": 0.7}}, "Si_O_Si_bridges": 42, "oxygens_on_one_Si": 12, "O_O_bonds": 0}, "structure_from_the_learned_potentials": {"cell_angstrom": [10.5, 10.5, 29.0], "elements": "O O O Si O Si O Si O O O Si Si O Si O Si O O Si O O O Si Si O O O Si Si O Si O Si O Si O Si O Si O O Si O Si O O O O Si O O O O O O O O O O Si O Si O Si O O O O O Si O O O O O Hf O Hf Hf Hf Hf O O O O Hf O O Hf O O Hf O O Hf O O Hf O O O Hf O O O O Hf O Hf Hf O O O Hf O Hf O Hf O Hf O O Hf O O O O O O O O O O Hf Hf O Hf O Hf O O Hf O O Ge O O Po Ge O O O O Po O O O O O O O Ge O O Ge Ge Ge", "tags": "000101100101110000010110110111000110101010011011010010101100001101010001111121112211212122222212221121112121221222111212111222212112112122122112111111111111111111111111", "positions_angstrom": [[5.747, 2.725, 7.571], [1.735, 3.892, 5.602], [0.318, 4.396, 7.749], [6.498, 2.828, 8.999], [6.294, 5.914, 7.431], [6.611, 4.252, 14.623], [1.23, 3.719, 10.168], [0.259, 4.372, 6.121], [9.318, 0.576, 5.341], [8.589, 6.052, 12.495], [5.131, 6.697, 5.335], [0.511, 8.458, 11.947], [0.551, 4.96, 9.266], [1.966, 0.822, 14.515], [8.843, 1.992, 6.001], [10.344, 5.91, 5.718], [7.461, 5.685, 8.533], [9.013, 8.357, 5.98], [1.593, 8.544, 7.705], [6.851, 8.16, 10.449], [6.5, 4.325, 5.38], [5.563, 8.875, 9.772], [10.007, 7.422, 17.71], [5.953, 2.95, 5.982], [1.591, 7.954, 9.243], [6.549, 7.68, 11.953], [3.918, 0.04, 8.567], [9.789, 5.363, 10.23], [10.006, 5.737, 11.838], [4.229, 8.91, 8.925], [9.634, 3.344, 5.511], [9.035, 6.769, 6.182], [1.346, 0.962, 8.373], [1.264, 3.432, 11.815], [8.956, 9.882, 16.284], [6.416, 5.857, 5.802], [9.559, 8.826, 12.443], [2.049, 9.017, 6.222], [7.12, 1.398, 9.41], [10.226, 0.905, 8.404], [7.201, 6.742, 9.724], [4.352, 7.884, 7.674], [3.193, 3.701, 6.33], [1.428, 6.33, 9.128], [7.274, 6.811, 13.136], [0.735, 9.336, 5.365], [3.055, 8.326, 9.843], [6.384, 5.576, 13.722], [9.304, 1.963, 7.57], [8.126, 0.528, 10.405], [8.743, 6.346, 7.755], [9.842, 10.011, 7.677], [0.254, 4.457, 12.521], [4.4, 3.028, 5.417], [0.629, 8.717, 10.3], [3.531, 5.275, 6.811], [5.377, 3.254, 10.148], [4.114, 9.363, 14.459], [7.236, 1.981, 5.666], [2.794, 10.474, 6.33], [9.833, 9.723, 6.077], [7.792, 6.409, 5.227], [0.51, 1.461, 14.013], [7.868, 1.158, 11.877], [3.943, 6.858, 6.438], [9.638, 0.893, 9.913], [7.516, 4.09, 8.85], [1.747, 9.084, 12.854], [2.828, 7.73, 5.624], [3.059, 2.506, 7.452], [2.815, 0.906, 7.682], [5.015, 1.067, 12.185], [1.976, 7.216, 17.942], [2.097, 2.712, 20.048], [7.257, 8.336, 18.133], [1.831, 8.769, 15.923], [0.526, 5.641, 23.342], [2.563, 5.973, 15.365], [9.46, 3.307, 16.536], [0.524, 1.051, 19.624], [2.276, 8.305, 22.238], [7.524, 5.641, 23.342], [0.224, 2.296, 18.075], [10.249, 7.528, 14.875], [7.526, 6.894, 21.759], [9.352, 8.189, 20.128], [9.275, 8.304, 22.241], [3.011, 0.429, 16.994], [7.523, 4.17, 21.955], [5.772, 3.054, 22.245], [0.524, 9.42, 21.955], [9.273, 4.493, 23.77], [7.526, 0.389, 23.348], [7.523, 1.643, 21.767], [0.859, 2.012, 12.466], [0.525, 0.388, 23.349], [5.779, 9.742, 23.77], [2.275, 4.491, 23.772], [0.603, 4.088, 19.199], [2.316, 8.101, 20.154], [7.527, 9.422, 21.951], [5.87, 10.003, 16.855], [9.141, 9.205, 18.035], [9.914, 0.348, 13.96], [5.77, 1.686, 23.721], [4.401, 2.508, 17.899], [2.273, 6.934, 23.71], [0.506, 7.11, 19.577], [5.774, 6.936, 23.712], [4.023, 5.641, 23.341], [5.843, 4.125, 18.191], [4.021, 4.168, 21.952], [9.273, 9.74, 23.773], [9.276, 1.684, 23.721], [9.068, 9.068, 14.435], [5.728, 0.307, 19.387], [0.861, 6.749, 16.234], [2.272, 1.681, 23.723], [2.408, 9.279, 17.93], [5.772, 4.496, 23.767], [4.018, 1.546, 19.663], [9.413, 2.788, 20.164], [5.816, 2.862, 20.028], [2.272, 3.051, 22.247], [0.524, 6.893, 21.757], [4.025, 6.894, 21.757], [2.277, 9.739, 23.768], [2.554, 0.237, 19.568], [9.277, 6.934, 23.714], [0.559, 9.782, 18.547], [7.636, 2.772, 17.896], [0.524, 1.641, 21.765], [8.012, 4.074, 15.394], [6.759, 0.063, 14.156], [9.273, 3.053, 22.246], [3.694, 6.638, 19.451], [4.022, 1.642, 21.765], [5.777, 8.305, 22.238], [8.957, 0.325, 19.357], [4.027, 0.388, 23.348], [4.029, 9.421, 21.954], [0.186, 4.773, 17.152], [7.653, 1.779, 19.61], [0.525, 4.168, 21.955], [2.743, 3.339, 15.941], [5.359, 10.316, 15.254], [4.817, 1.505, 15.203], [0.014, 2.608, 15.062], [3.881, 2.087, 10.897], [3.613, 1.91, 16.384], [5.772, 8.086, 20.086], [2.936, 3.488, 12.054], [9.836, 5.463, 19.704], [2.024, 5.445, 19.713], [7.414, 6.612, 19.464], [4.09, 5.282, 17.749], [4.227, 8.341, 18.188], [7.882, 9.428, 10.31], [0.668, 6.836, 11.995], [7.262, 5.415, 17.764], [5.376, 4.298, 15.779], [7.503, 7.846, 14.32], [6.581, 1.39, 13.02], [6.477, 3.02, 13.552], [5.53, 5.513, 19.716], [3.633, 4.864, 16.09], [5.74, 9.225, 18.512], [2.358, 9.592, 14.438]]}, "structure_after_r2SCAN": {"cell_angstrom": [10.5, 10.5, 29.0], "elements": "O O O Si O Si O Si O O O Si Si O Si O Si O O Si O O O Si Si O O O Si Si O Si O Si O Si O Si O Si O O Si O Si O O O O Si O O O O O O O O O O Si O Si O Si O O O O O Si O O O O O Hf O Hf Hf Hf Hf O O O O Hf O O Hf O O Hf O O Hf O O Hf O O O Hf O O O O Hf O Hf Hf O O O Hf O Hf O Hf O Hf O O Hf O O O O O O O O O O Hf Hf O Hf O Hf O O Hf O O Ge O O Po Ge O O O O Po O O O O O O O Ge O O Ge Ge Ge", "tags": "000101100101110000010110110111000110101010011011010010101100001101010001111121112211212122222212221121112121221222111212111222212112112122122112111111111111111111111111", "positions_angstrom": [[5.747, 2.725, 7.571], [1.735, 3.892, 5.602], [0.318, 4.396, 7.749], [6.493, 2.835, 8.996], [6.294, 5.914, 7.431], [6.678, 4.305, 14.388], [1.321, 3.791, 10.122], [0.259, 4.372, 6.121], [9.318, 0.576, 5.341], [8.63, 6.099, 12.451], [5.131, 6.697, 5.335], [0.486, 8.522, 11.837], [0.574, 4.984, 9.242], [2.098, 0.899, 14.284], [8.843, 1.992, 6.001], [10.344, 5.91, 5.718], [7.461, 5.685, 8.533], [9.013, 8.357, 5.98], [1.593, 8.544, 7.705], [6.878, 8.2, 10.392], [6.5, 4.325, 5.38], [5.566, 8.892, 9.753], [10.123, 7.517, 17.452], [5.953, 2.95, 5.982], [1.597, 7.964, 9.226], [6.61, 7.786, 11.912], [3.918, 0.04, 8.567], [9.806, 5.358, 10.203], [10.042, 5.782, 11.796], [4.228, 8.912, 8.923], [9.634, 3.344, 5.511], [9.035, 6.769, 6.182], [1.346, 0.962, 8.373], [1.361, 3.536, 11.764], [9.03, 10.068, 16.08], [6.416, 5.857, 5.802], [9.511, 8.869, 12.285], [2.049, 9.017, 6.222], [7.124, 1.404, 9.362], [10.226, 0.905, 8.404], [7.197, 6.753, 9.709], [4.352, 7.884, 7.674], [3.193, 3.701, 6.33], [1.438, 6.35, 9.089], [7.313, 6.874, 13.068], [0.735, 9.336, 5.365], [3.057, 8.321, 9.839], [6.368, 5.638, 13.531], [9.304, 1.963, 7.57], [8.14, 0.543, 10.349], [8.743, 6.346, 7.755], [9.842, 10.011, 7.677], [0.347, 4.54, 12.487], [4.4, 3.028, 5.417], [0.604, 8.772, 10.197], [3.531, 5.275, 6.811], [5.341, 3.246, 10.108], [4.18, 9.385, 14.202], [7.236, 1.981, 5.666], [2.794, 10.474, 6.33], [9.833, 9.723, 6.077], [7.792, 6.409, 5.227], [0.614, 1.502, 13.83], [7.892, 1.179, 11.803], [3.943, 6.858, 6.438], [9.66, 0.922, 9.906], [7.516, 4.09, 8.85], [1.762, 9.153, 12.667], [2.828, 7.73, 5.624], [3.059, 2.506, 7.452], [2.815, 0.906, 7.682], [5.038, 1.095, 12.072], [2.096, 7.292, 17.658], [2.234, 2.809, 19.746], [7.43, 8.388, 17.881], [1.906, 8.835, 15.69], [0.679, 5.745, 23.036], [2.65, 6.03, 15.1], [9.518, 3.4, 16.307], [0.7, 1.143, 19.338], [2.43, 8.41, 21.932], [7.677, 5.746, 23.036], [0.368, 2.386, 17.802], [10.309, 7.644, 14.656], [7.679, 6.998, 21.453], [9.454, 8.246, 19.832], [9.428, 8.409, 21.934], [3.206, 0.456, 16.679], [7.676, 4.274, 21.648], [5.925, 3.158, 21.938], [0.677, 9.524, 21.649], [9.426, 4.598, 23.464], [7.679, 0.494, 23.042], [7.676, 1.747, 21.461], [0.948, 2.077, 12.293], [0.678, 0.493, 23.043], [5.932, 9.846, 23.464], [2.428, 4.596, 23.466], [0.71, 4.176, 18.935], [2.475, 8.206, 19.847], [7.68, 9.527, 21.645], [6.004, 10.014, 16.616], [9.282, 9.316, 17.795], [10.077, 0.339, 13.745], [5.923, 1.79, 23.415], [4.548, 2.583, 17.598], [2.426, 7.038, 23.404], [0.67, 7.208, 19.291], [5.928, 7.041, 23.406], [4.176, 5.746, 23.034], [5.981, 4.243, 17.904], [4.174, 4.272, 21.646], [9.426, 9.845, 23.467], [9.429, 1.788, 23.415], [9.079, 9.158, 14.286], [5.889, 0.387, 19.095], [0.944, 6.827, 15.983], [2.425, 1.786, 23.417], [2.562, 9.347, 17.671], [5.925, 4.6, 23.46], [4.195, 1.628, 19.367], [9.547, 2.915, 19.859], [5.986, 2.964, 19.712], [2.426, 3.155, 21.941], [0.677, 6.997, 21.451], [4.178, 6.998, 21.451], [2.43, 9.844, 23.462], [2.727, 0.34, 19.249], [9.43, 7.039, 23.408], [0.714, 9.842, 18.298], [7.811, 2.771, 17.561], [0.678, 1.746, 21.459], [8.108, 4.147, 15.094], [6.846, 0.035, 13.967], [9.426, 3.158, 21.94], [3.854, 6.711, 19.173], [4.175, 1.747, 21.459], [5.93, 8.41, 21.932], [9.128, 0.415, 19.119], [4.18, 0.493, 23.042], [4.182, 9.526, 21.648], [0.29, 4.866, 16.891], [7.807, 1.86, 19.312], [0.678, 4.273, 21.649], [2.878, 3.379, 15.62], [5.425, 10.287, 15.044], [4.983, 1.512, 14.933], [0.075, 2.636, 14.855], [3.869, 2.117, 10.871], [3.769, 1.967, 16.093], [5.922, 8.193, 19.82], [3.033, 3.572, 12.002], [9.935, 5.586, 19.42], [2.136, 5.544, 19.428], [7.67, 6.673, 19.202], [4.198, 5.363, 17.466], [4.374, 8.387, 17.914], [7.906, 9.451, 10.177], [0.681, 6.906, 11.889], [7.525, 5.384, 17.548], [5.48, 4.34, 15.567], [7.544, 7.857, 14.292], [6.591, 1.424, 12.922], [6.518, 3.097, 13.301], [5.675, 5.626, 19.393], [3.719, 4.922, 15.825], [5.896, 9.258, 18.281], [2.426, 9.657, 14.221]]}, "run_times": ["melt and quench of 2 cells with the learned potential PET-MAD, 64 runs (168 atoms): 3,401 to 5,595 s each on 4 vCPUs (AMD EPYC, Intel Xeon).", "r²SCAN relaxation, 128 runs (168 atoms): 415 to 2,333 s each on 16 vCPUs (AMD EPYC, Intel Xeon).", "HSE06 single point, 4 runs (168 atoms): 967 to 1,011 s each on 16 vCPUs (AMD EPYC)."]}